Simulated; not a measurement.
{"case": "F as an interstitial at the interface of PtSi(110) on Si₀.₅Ge₀.₅(111)", "method": "The results below are calculated by density functional theory, and not measured. Each follows the name of its functional. The learned potential PET-MAD relaxed 371 starting structures. From its lowest, the roomiest holes and displacements of the best, r²SCAN in our DFT code (PAW, 500 eV, Gaussian smearing of 0.1 eV) relaxed 35 to 0.02 eV/Å on a shifted 3×2 k-mesh, and gave the listed sites' values on 6×4. The slab has a dipole correction. Its two ends are held, at the distance that PET-MAD's relaxation or else the clean cell gave, unless r²SCAN's stress across it was over 0.3 GPa and so reset that. HSE06, also in our DFT code, ran on the whole cell at r²SCAN's structures. Its value is its difference from r²SCAN on 3×2, added to r²SCAN's. Taking that on 2×1 instead moves the energies and shifts that are given by up to 0.02 eV. For 1 of HSE06's sites our DFT code warned that a state with a gap or unpaired electrons might lie lower, which wasn't pursued. Band edges are the bulk crystal's in the same functional, placed in the cell by the potential at its atoms. For the lower density, only each region's lowest site, and any undistorted rival of a distorted one, were relaxed again by r²SCAN in a wider cell, with spin where they had it and values on 3×3. The meshes leave a change of under about 0.03 eV between the densities unresolved. A site has spin only where a moment is given. Nothing has spin–orbit coupling.", "check_against_measurements": "This method failed its check against measurements: r²SCAN missed 14 segregation and partition energies at silicides and germanides by 0.46 eV (root mean square), against 0.28 eV for guessing zero, though nearly all of those rest on one study each and about half weren't at equilibrium. Its shifts at the lowest site missed 22 measured changes in the effective barrier, mostly at unknown densities of dopant, by 0.26 eV, against 0.29 eV for guessing no change, and had the right sign for only 11 of the 15 that were 0.1 eV or more. No measurement tested the segregation energy from the semiconductor's interior, which site is lowest, the barriers themselves, or any value in HSE06 or at the lower density.", "numerical_checks": "In 24 cases at contacts, r²SCAN single points in VASP came within 0.08 eV of our DFT code's for one segregation energy each and any shift, and a finer k-mesh moved those by up to 0.04 eV. A longer search found no lower site for that energy but for a form of Se in Si that only a dense sheet can take. A slab thinner by a fifth moved four dopants' energies at one contact by up to 0.07 eV from the semiconductor's interior and 0.13 eV from the metal's.", "limits": "This is one ordered interface at 0 K, with one dopant atom in each cell. It has no steps, dislocations, vacancies, clusters or second phases, which can dominate a real sample, and nothing tests whether so much of the dopant would dissolve.", "interface": "Calculated figures here are r²SCAN's, unless another method is named. PtSi (MnP type, space group Pnma, with a = 5.61, b = 3.61 and c = 5.95 Å before straining) is laid with its (110) face on Si₀.₅Ge₀.₅(111), and its [0 0 1] direction along the semiconductor's [0 1 −1]. The semiconductor has r²SCAN's own lattice, and the contact is strained to fit it, by −1.0% along that direction and +1.8% across it. This orientation was picked because it fits a small cell, and needn't be the one in which a real film grows. The SiGe is an ordered stand-in for the random alloy, in which every atom has two Si and two Ge neighbours. The Si₀.₅Ge₀.₅ ends in a plane of 3 Ge and 3 Si. The next plane has 3 Si, and the one over it 2 Pt and 1 Si. At the interface, 3 Si lie off the contact's own sites, and are counted with it. The bonds from the semiconductor to the contact, up to 1.2 times the sum of the covalent radii, are 2 Ge–Si of 2.42 to 2.43 Å, 2 Si–Si of 2.32 to 2.33 Å, 1 Si–Pt of 2.40 Å and 1 Ge–Pt of 2.54 Å. The slab has 30 Å of the semiconductor under 16 Å of the contact. The contact's far face is held on the strained crystal's sites, and is bare. Hydrogen closes every bond of the semiconductor's far face. In r²SCAN the Fermi level lies in or close to the valence band, so carriers bend the bands, by 0.10 eV between a depth of 8 Å and where the barrier is read. The learned potential PET-MAD searched over where each crystal ends and how the two lie, with single atoms of Pt and Si added or removed, and r²SCAN relaxed 10 of its lowest structures. The lowest of those was taken. Short anneals with that potential then found no lower arrangement of the same atoms. The search may have missed a lower structure, and kept only abrupt ones, so any mixing or further reaction of the two crystals is left out. The structure wasn't compared with a measured one.", "definitions": "The segregation energy is that of the cell with F on the lowest site found at the interface, less that with it on the lowest found in one side's interior, both as an interstitial. It is negative where the dopant prefers the interface, which reaches from about 3.2 Å under the boundary to 3.7 Å over it. The boundary is the height at which Si₀.₅Ge₀.₅, below, meets PtSi. The energies in sites count from that lowest site at the interface. Every cell is neutral and has one dopant, so in an interior too the dopants form a sheet. Its carriers can pass to the other side, 1 to 2 nm away, so that reference isn't a bulk crystal's at a set Fermi level. The shift is the doped cell's barrier for electrons less the clean cell's, from the electrostatic potential at the deep atoms of each side, so that it includes any band bending in the first 1 to 2 nm. The barrier for holes changes by as much the other way. A barrier lies between the Fermi level and a band edge of bulk Si₀.₅Ge₀.₅, and is negative where the Fermi level is in that band. F was also tried in place of Ge, Pt or Si, with DFT only where the potential put that near the lowest. Sites that replace different atoms are compared at the chemical potentials that the crystals Si, Ge and PtSi set.", "warnings": ["Some of these results are doubtful; see the notes after them."], "dopant_density_in_1e14_per_cm2": 1.25, "segregation_energy_eV": {"from the interior of Si₀.₅Ge₀.₅": {"r2SCAN": -1.38, "HSE06": -1.27}, "from the interior of PtSi": {"r2SCAN": -2.45, "HSE06": -2.79}}, "electron_barrier_shift_eV": {"r2SCAN": -0.02, "HSE06": -0.01}, "lowest_site_at_the_interface": {"relaxed_in": "r2SCAN", "place": "the interface", "sort": "as an interstitial", "height_over_the_boundary_A": 0.8, "neighbours": "1 Si at 1.65 Å"}, "partition_energy_eV": {"inside PtSi less inside Si₀.₅Ge₀.₅": {"r2SCAN": 1.07, "HSE06": 1.52}}, "barriers_eV": {"r2SCAN": {"clean": {"for electrons": 0.67, "for holes": -0.08}, "doped": {"for electrons": 0.65, "for holes": -0.06}}, "HSE06": {"clean": {"for electrons": 0.99, "for holes": -0.07}, "doped": {"for electrons": 0.98, "for holes": -0.06}}}, "at_a_lower_density_in_r2SCAN": {"dopant_density_in_1e14_per_cm2": 0.63, "segregation_energy_eV": {"from the interior of Si₀.₅Ge₀.₅": -1.13, "from the interior of PtSi": -2.63}, "electron_barrier_shift_eV": -0.02, "neighbours_at_the_interface": "1 Si at 1.65 Å"}, "over_all_sorts_of_site_in_r2SCAN": {"lowest_sort": {"at the interface": "as an interstitial", "inside Si₀.₅Ge₀.₅": "as an interstitial", "inside PtSi": "in place of Pt"}, "segregation_energy_eV": {"from the interior of Si₀.₅Ge₀.₅": -1.38, "from the interior of PtSi": -1.44}, "electron_barrier_shift_eV": -0.02}, "sites": [{"relaxed_in": "r2SCAN", "place": "the interior of Si₀.₅Ge₀.₅", "sort": "as an interstitial", "height_over_the_boundary_A": -15.9, "neighbours": "2 Si at 1.76 to 1.77 Å", "counts_as_the_interface": false, "energy_eV": {"r2SCAN": 1.38, "HSE06": 1.27}, "raises_the_upper_ends_levels_against_the_lowers_by_eV": {"r2SCAN": 0.78}}, {"relaxed_in": "r2SCAN", "place": "the interior of Si₀.₅Ge₀.₅", "sort": "as an interstitial", "height_over_the_boundary_A": -14.1, "neighbours": "2 Si at 1.76 to 1.77 Å", "counts_as_the_interface": false, "energy_eV": {"r2SCAN": 1.48}, "raises_the_upper_ends_levels_against_the_lowers_by_eV": {"r2SCAN": 0.75}}, {"relaxed_in": "r2SCAN", "place": "the interface", "sort": "as an interstitial", "height_over_the_boundary_A": 0.4, "neighbours": "1 Si at 1.68 Å", "counts_as_the_interface": true, "energy_eV": {"r2SCAN": 0.42}, "electron_barrier_shift_eV": {"r2SCAN": 0.0}}, {"relaxed_in": "r2SCAN", "place": "the interface", "sort": "as an interstitial", "height_over_the_boundary_A": 0.8, "neighbours": "1 Si at 1.65 Å", "counts_as_the_interface": true, "energy_eV": {"r2SCAN": 0.0, "HSE06": 0.0}, "electron_barrier_shift_eV": {"r2SCAN": -0.02, "HSE06": -0.01}}, {"relaxed_in": "r2SCAN", "place": "the interface", "sort": "as an interstitial", "height_over_the_boundary_A": 1.0, "neighbours": "2 Si at 1.73 to 1.88 Å", "counts_as_the_interface": true, "energy_eV": {"r2SCAN": 0.33}, "electron_barrier_shift_eV": {"r2SCAN": 0.0}}, {"relaxed_in": "r2SCAN", "place": "the third atomic layer of PtSi", "sort": "in place of Si", "height_over_the_boundary_A": 1.3, "neighbours": "1 Si at 1.63 Å", "replaces_atom": 151, "moved_off_that_site_A": 1.1, "counts_as_the_interface": true, "energy_eV": {"r2SCAN": 0.04}, "electron_barrier_shift_eV": {"r2SCAN": 0.0}}, {"relaxed_in": "r2SCAN", "place": "the interface", "sort": "as an interstitial", "height_over_the_boundary_A": 1.7, "neighbours": "2 Si at 1.81 to 1.83 Å", "counts_as_the_interface": true, "energy_eV": {"r2SCAN": 0.29}, "electron_barrier_shift_eV": {"r2SCAN": -0.01}}, {"relaxed_in": "r2SCAN", "place": "the interior of PtSi", "sort": "in place of Pt", "height_over_the_boundary_A": 7.0, "neighbours": "2 Si at 1.79 to 1.82 Å", "replaces_atom": 186, "moved_off_that_site_A": 1.1, "counts_as_the_interface": false, "energy_eV": {"r2SCAN": 1.44}}, {"relaxed_in": "r2SCAN", "place": "the interior of PtSi", "sort": "as an interstitial", "height_over_the_boundary_A": 7.6, "neighbours": "1 Si at 1.60 Å", "largest_move_of_another_atom_A": 0.7, "counts_as_the_interface": false, "energy_eV": {"r2SCAN": 2.54}}, {"relaxed_in": "r2SCAN", "place": "the interior of PtSi", "sort": "in place of Pt", "height_over_the_boundary_A": 8.5, "neighbours": "2 Si at 1.79 to 1.81 Å", "replaces_atom": 161, "moved_off_that_site_A": 1.1, "counts_as_the_interface": false, "energy_eV": {"r2SCAN": 1.52}}, {"relaxed_in": "r2SCAN", "place": "the interior of PtSi", "sort": "as an interstitial", "height_over_the_boundary_A": 8.8, "neighbours": "1 Si at 1.61 Å", "largest_move_of_another_atom_A": 0.8, "counts_as_the_interface": false, "energy_eV": {"r2SCAN": 2.45, "HSE06": 2.79}}], "change_in_an_electrons_potential_energy": {"about": "In r²SCAN, with the dopant on that lowest site: the median over the other atoms in slices of 4 Å, against the deep atoms of Si₀.₅Ge₀.₅.", "height_over_the_boundary_A": [-30, -26, -22, -18, -14, -10, -6, -2, 2, 6, 10, 14, 16], "eV": [0.0, 0.0, 0.0, 0.0, 0.0, 0.0, 0.0, 0.02, 0.01, 0.04, 0.03, 0.01, 0.0]}, "structures": {"about": "Cartesian positions in Å, both relaxed in r²SCAN. The doped one has the lowest site at the interface, and began from PET-MAD's relaxed structure. Atoms count from 1.", "cell": [[0.0, 6.7959, 0.0], [-11.7709, 0.0, 0.0], [0.0, 0.0, 61.7475]], "boundary_z": 38.76, "held_atoms": [1, 2, 3, 4, 13, 14, 15, 16, 25, 26, 27, 28, 37, 38, 39, 40, 41, 42, 176, 177, 178, 179, 180, 181, 182, 206, 207, 208, 209, 210, 211, 212], "clean": ["Si -7.854 4.576 8.062", "Ge -5.893 3.409 8.769", "Ge -5.893 1.084 8.037", "Si -7.854 6.786 8.863", "Si -7.854 0.024 11.219", "Ge -5.892 5.671 11.993", "Ge -5.892 3.356 11.210", "Si -7.854 2.242 12.037", "Si -7.854 2.278 14.404", "Ge -5.892 1.140 15.196", "Ge -5.892 5.618 14.432", "Si -7.854 4.494 15.240", "Si -3.931 4.576 8.062", "Ge -1.969 3.409 8.769", "Ge -1.969 1.083 8.037", "Si -3.931 6.786 8.863", "Si -3.931 0.023 11.219", "Ge -1.969 5.671 11.993", "Ge -1.969 3.355 11.210", "Si -3.930 2.242 12.037", "Si -3.930 2.278 14.404", "Ge -1.968 1.140 15.195", "Ge -1.968 5.618 14.432", "Si -3.930 4.493 15.240", "Si -0.007 4.576 8.062", "Ge -9.816 3.409 8.769", "Ge -9.816 1.084 8.037", "Si -0.007 6.786 8.863", "Si -0.007 0.023 11.219", "Ge -9.816 5.671 11.993", "Ge -9.816 3.356 11.210", "Si -0.007 2.242 12.037", "Si -0.007 2.278 14.404", "Ge -9.816 1.140 15.196", "Ge -9.816 5.619 14.432", "Si -0.007 4.494 15.240", "H -7.854 4.641 6.569", "H -5.893 1.019 6.500", "H -3.931 4.641 6.569", "H -1.969 1.018 6.500", "H -0.007 4.641 6.569", "H -9.816 1.019 6.500", "Si -7.854 4.532 17.609", "Ge -5.892 3.398 18.405", "Ge -5.892 1.085 17.635", "Si -7.854 6.752 18.439", "Si -7.854 -0.005 20.809", "Ge -5.891 5.659 21.606", "Ge -5.892 3.343 20.844", "Si -7.854 2.213 21.645", "Si -7.854 2.254 24.016", "Ge -5.893 1.121 24.814", "Ge -5.891 5.604 24.044", "Si -7.854 4.477 24.842", "Si -7.853 4.523 27.211", "Ge -5.899 3.386 28.009", "Ge -5.894 1.068 27.252", "Si -7.849 6.736 28.068", "Si -7.845 -0.014 30.446", "Ge -5.898 5.631 31.263", "Ge -5.906 3.335 30.444", "Si -7.850 2.208 31.285", "Si -3.930 4.532 17.609", "Ge -1.968 3.398 18.405", "Ge -1.968 1.084 17.634", "Si -3.930 6.751 18.438", "Si -3.929 -0.006 20.808", "Ge -1.968 5.657 21.607", "Ge -1.968 3.342 20.843", "Si -3.930 2.211 21.644", "Si -3.929 2.250 24.014", "Ge -1.968 1.116 24.816", "Ge -1.967 5.600 24.045", "Si -3.930 4.470 24.843", "Si -3.931 4.507 27.212", "Ge -1.967 3.374 28.006", "Ge -1.969 1.056 27.255", "Si -3.938 6.723 28.051", "Si -3.944 6.757 30.421", "Ge -1.980 5.621 31.206", "Ge -1.966 3.311 30.440", "Si -3.949 2.193 31.212", "Si -0.006 4.532 17.608", "Ge -9.816 3.399 18.405", "Ge -9.816 1.085 17.635", "Si -0.007 6.751 18.438", "Si -0.007 -0.006 20.808", "Ge -9.816 5.660 21.607", "Ge -9.816 3.343 20.844", "Si -0.006 2.211 21.646", "Si -0.006 2.249 24.017", "Ge -9.814 1.121 24.821", "Ge -9.816 5.605 24.045", "Si -0.004 4.470 24.844", "Si -0.003 4.507 27.214", "Ge -9.806 3.387 28.016", "Ge -9.813 1.067 27.263", "Si -0.004 6.722 28.055", "Si -0.003 6.757 30.427", "Ge -9.801 5.650 31.246", "Ge -9.798 3.339 30.454", "Si -11.755 2.190 31.221", "Si -7.850 2.257 33.671", "Ge -5.890 1.097 34.445", "Ge -5.905 5.563 33.723", "Si -7.873 4.464 34.576", "Si -7.914 4.539 36.992", "Ge -5.956 3.350 37.745", "Ge -5.921 1.030 36.895", "Si -7.843 6.758 37.891", "Si -3.959 2.225 33.565", "Ge -1.970 1.114 34.252", "Ge -1.990 5.553 33.642", "Si -3.939 4.395 34.492", "Si -3.932 4.398 36.889", "Ge -1.902 3.322 37.628", "Ge -1.961 1.072 36.637", "Si -3.877 6.669 37.469", "Si -11.741 2.234 33.576", "Ge -9.799 1.128 34.488", "Ge -9.799 5.607 33.693", "Si -0.001 4.449 34.399", "Si -0.008 4.486 36.742", "Ge -9.905 3.436 37.810", "Ge -9.781 1.110 36.959", "Si -0.038 6.722 37.483", "Pt -7.755 0.448 40.244", "Pt -10.556 3.574 40.267", "Si -6.250 2.445 39.964", "Si -9.883 1.358 40.743", "Si -0.754 0.326 39.660", "Pt -11.280 6.346 41.619", "Pt -8.204 2.859 41.761", "Pt -7.699 5.222 43.199", "Pt -10.613 1.952 43.205", "Si -7.028 1.000 42.718", "Si -9.966 6.095 43.669", "Si -0.170 3.830 42.171", "Si -9.011 5.330 40.990", "Si -8.962 3.426 44.146", "Si -1.027 2.683 39.804", "Si -4.226 1.508 40.842", "Si -3.055 6.623 39.643", "Pt -5.420 6.186 41.921", "Pt -2.454 2.870 41.784", "Pt -1.792 5.309 43.193", "Pt -4.739 1.972 43.246", "Si -1.153 0.999 42.650", "Si -4.054 6.104 43.799", "Si -5.930 3.814 42.037", "Si -3.398 5.009 41.252", "Si -3.075 3.454 44.205", "Pt -11.274 4.296 44.752", "Pt -8.361 0.800 44.724", "Pt -7.684 3.235 46.229", "Pt -10.638 6.717 46.215", "Si -7.031 5.805 45.659", "Si -9.972 4.111 46.779", "Si -0.159 1.723 45.207", "Pt -11.282 2.304 47.784", "Pt -8.352 5.669 47.686", "Pt -7.688 1.251 49.242", "Pt -10.631 4.773 49.236", "Si -7.029 3.868 48.692", "Si -9.972 2.131 49.801", "Si -0.178 6.551 48.251", "Si -9.008 1.433 47.203", "Pt -11.297 0.341 50.817", "Pt -8.349 3.678 50.706", "Pt -7.732 6.082 52.184", "Pt -10.649 2.753 52.195", "Si -7.046 1.884 51.743", "Si -10.035 0.145 52.968", "Si -0.156 4.613 51.324", "Si -9.042 6.282 50.208", "Pt -11.305 5.133 53.736", "Pt -8.362 1.652 53.694", "Pt -7.699 4.046 55.206", "Pt -10.642 0.730 55.248", "Si -7.050 6.643 54.684", "Si -0.183 2.535 54.258", "Si -9.011 4.249 53.172", "Pt -5.366 4.285 44.810", "Pt -2.452 0.822 44.763", "Pt -1.763 3.233 46.230", "Pt -4.768 6.756 46.216", "Si -1.122 5.810 45.688", "Si -4.068 4.094 46.810", "Si -6.085 1.747 45.236", "Pt -5.401 2.305 47.809", "Pt -2.479 5.678 47.696", "Pt -1.798 1.253 49.238", "Pt -4.749 4.767 49.237", "Si -1.133 3.873 48.690", "Si -4.081 2.125 49.811", "Si -6.065 6.549 48.261", "Si -3.110 1.440 47.202", "Pt -5.411 0.345 50.816", "Pt -2.456 3.672 50.703", "Pt -1.849 6.078 52.180", "Pt -4.766 2.759 52.197", "Si -1.157 1.880 51.747", "Si -4.148 0.144 52.966", "Si -6.045 4.616 51.324", "Si -3.156 6.281 50.203", "Pt -5.419 5.133 53.736", "Pt -2.477 1.652 53.694", "Pt -1.814 4.046 55.206", "Pt -4.756 0.730 55.248", "Si -1.165 6.643 54.684", "Si -6.068 2.535 54.258", "Si -3.125 4.249 53.172"], "doped": ["Si -7.854 4.576 7.975", "Ge -5.893 3.409 8.682", "Ge -5.892 1.084 7.951", "Si -7.854 6.786 8.776", "Si -7.857 0.014 11.133", "Ge -5.896 5.660 11.907", "Ge -5.896 3.346 11.124", "Si -7.858 2.232 11.951", "Si -7.860 2.260 14.319", "Ge -5.898 1.121 15.110", "Ge -5.898 5.600 14.346", "Si -7.860 4.475 15.155", "Si -3.931 4.576 7.975", "Ge -1.969 3.409 8.682", "Ge -1.969 1.083 7.951", "Si -3.931 6.786 8.776", "Si -3.933 0.014 11.133", "Ge -1.972 5.660 11.907", "Ge -1.972 3.346 11.123", "Si -3.934 2.232 11.951", "Si -3.936 2.260 14.318", "Ge -1.974 1.121 15.110", "Ge -1.974 5.600 14.346", "Si -3.936 4.474 15.154", "Si -0.007 4.576 7.975", "Ge -9.816 3.409 8.682", "Ge -9.816 1.084 7.951", "Si -0.007 6.786 8.776", "Si -0.010 0.014 11.133", "Ge -9.819 5.660 11.907", "Ge -9.819 3.346 11.124", "Si -0.010 2.232 11.951", "Si -0.012 2.260 14.318", "Ge -9.822 1.121 15.111", "Ge -9.822 5.601 14.346", "Si -0.013 4.475 15.154", "H -7.854 4.641 6.482", "H -5.893 1.019 6.413", "H -3.931 4.641 6.482", "H -1.969 1.018 6.413", "H -0.007 4.641 6.482", "H -9.816 1.019 6.413", "Si -7.862 4.505 17.524", "Ge -5.901 3.370 18.320", "Ge -5.901 1.057 17.550", "Si -7.863 6.724 18.354", "Si -7.865 -0.041 20.725", "Ge -5.903 5.621 21.521", "Ge -5.903 3.306 20.759", "Si -7.866 2.176 21.561", "Si -7.869 2.209 23.933", "Ge -5.908 1.073 24.729", "Ge -5.905 5.558 23.959", "Si -7.868 4.430 24.760", "Si -7.870 4.467 27.129", "Ge -5.917 3.326 27.923", "Ge -5.912 1.010 27.167", "Si -7.869 6.680 27.984", "Si -7.870 -0.078 30.363", "Ge -5.923 5.556 31.164", "Ge -5.926 3.261 30.358", "Si -7.876 2.143 31.204", "Si -3.939 4.505 17.523", "Ge -1.977 3.370 18.320", "Ge -1.977 1.057 17.549", "Si -3.939 6.723 18.353", "Si -3.941 -0.042 20.723", "Ge -1.980 5.620 21.523", "Ge -1.979 3.306 20.759", "Si -3.942 2.174 21.560", "Si -3.944 2.204 23.930", "Ge -1.983 1.070 24.732", "Ge -1.982 5.555 23.961", "Si -3.945 4.423 24.760", "Si -3.948 4.452 27.131", "Ge -1.982 3.320 27.924", "Ge -1.987 1.003 27.172", "Si -3.955 6.667 27.969", "Si -3.964 6.693 30.341", "Ge -1.997 5.560 31.125", "Ge -1.983 3.250 30.358", "Si -3.963 2.128 31.132", "Si -0.015 4.505 17.523", "Ge -9.825 3.371 18.321", "Ge -9.824 1.058 17.550", "Si -0.016 6.724 18.353", "Si -0.018 -0.041 20.724", "Ge -9.827 5.623 21.523", "Ge -9.828 3.308 20.760", "Si -0.018 2.175 21.562", "Si -0.021 2.205 23.934", "Ge -9.829 1.076 24.737", "Ge -9.830 5.560 23.961", "Si -0.019 4.425 24.761", "Si -0.020 4.456 27.131", "Ge -9.825 3.334 27.935", "Ge -9.831 1.015 27.179", "Si -0.022 6.670 27.973", "Si -0.024 6.701 30.345", "Ge -9.827 5.589 31.166", "Ge -9.821 3.279 30.373", "Si -11.774 2.132 31.150", "Si -7.882 2.183 33.591", "Ge -5.911 1.006 34.307", "Ge -5.933 5.473 33.618", "Si -7.911 4.390 34.493", "Si -7.970 4.442 36.916", "Ge -6.024 3.174 37.523", "Ge -5.947 0.871 36.732", "Si -7.846 6.658 37.819", "Si -3.971 2.159 33.486", "Ge -1.983 1.046 34.187", "Ge -2.009 5.492 33.559", "Si -3.956 4.335 34.405", "Si -3.987 4.322 36.795", "Ge -1.955 3.247 37.546", "Ge -1.978 0.992 36.575", "Si -3.891 6.601 37.419", "Si -11.761 2.174 33.511", "Ge -9.828 1.059 34.433", "Ge -9.829 5.545 33.616", "Si -0.026 4.389 34.340", "Si -0.059 4.423 36.693", "Ge -9.966 3.352 37.754", "Ge -9.809 1.014 36.916", "Si -0.073 6.651 37.479", "Pt -7.830 0.377 40.185", "Pt -10.536 3.491 40.238", "Si -6.313 2.235 39.743", "Si -9.894 1.291 40.750", "Si -0.779 0.328 39.673", "Pt -11.362 6.334 41.689", "Pt -7.996 3.010 41.381", "Pt -7.758 5.191 43.315", "Pt -10.615 2.134 42.997", "Si -7.071 1.100 42.555", "Si -10.003 6.119 43.696", "Si -0.263 3.948 42.045", "Si -9.045 5.309 41.006", "Si -8.997 3.419 44.230", "Si -1.057 2.695 39.747", "Si -4.270 1.555 40.796", "Si -3.078 6.709 39.619", "Pt -5.437 6.241 41.959", "Pt -2.501 3.012 41.700", "Pt -1.788 5.285 43.367", "Pt -4.752 2.029 43.199", "Si -1.169 1.123 42.595", "Si -4.033 6.090 43.786", "Si -5.981 3.902 42.282", "Si -3.761 4.837 40.809", "Si -3.089 3.458 44.211", "Pt -11.251 4.257 44.857", "Pt -8.389 0.971 44.537", "Pt -7.683 3.204 46.332", "Pt -10.639 6.822 46.088", "Si -7.060 5.922 45.598", "Si -9.956 4.103 46.837", "Si -0.142 1.808 45.088", "Pt -11.281 2.284 47.855", "Pt -8.360 5.746 47.617", "Pt -7.677 1.231 49.292", "Pt -10.642 4.830 49.184", "Si -7.028 3.911 48.668", "Si -9.959 2.120 49.828", "Si -0.172 6.600 48.182", "Si -9.016 1.425 47.230", "Pt -11.280 0.331 50.861", "Pt -8.356 3.712 50.673", "Pt -7.729 6.076 52.202", "Pt -10.656 2.775 52.181", "Si -7.054 1.900 51.734", "Si -10.025 0.137 52.982", "Si -0.154 4.630 51.301", "Si -9.039 6.274 50.220", "Pt -11.305 5.133 53.736", "Pt -8.362 1.652 53.694", "Pt -7.699 4.046 55.206", "Pt -10.642 0.730 55.248", "Si -7.050 6.643 54.684", "Si -0.183 2.535 54.258", "Si -9.011 4.249 53.172", "Pt -5.412 4.293 44.846", "Pt -2.447 0.913 44.664", "Pt -1.777 3.206 46.276", "Pt -4.772 6.808 46.139", "Si -1.119 5.862 45.657", "Si -4.069 4.094 46.822", "Si -6.107 1.785 45.192", "Pt -5.391 2.284 47.857", "Pt -2.483 5.733 47.635", "Pt -1.791 1.238 49.283", "Pt -4.754 4.816 49.194", "Si -1.145 3.904 48.663", "Si -4.069 2.113 49.830", "Si -6.060 6.584 48.215", "Si -3.115 1.435 47.221", "Pt -5.397 0.334 50.862", "Pt -2.465 3.705 50.677", "Pt -1.843 6.075 52.196", "Pt -4.773 2.777 52.183", "Si -1.165 1.894 51.738", "Si -4.140 0.137 52.979", "Si -6.041 4.631 51.304", "Si -3.151 6.276 50.214", "Pt -5.419 5.133 53.736", "Pt -2.477 1.652 53.694", "Pt -1.814 4.046 55.206", "Pt -4.756 0.730 55.248", "Si -1.165 6.643 54.684", "Si -6.068 2.535 54.258", "Si -3.125 4.249 53.172", "F -4.684 4.317 39.547"]}, "notes_on_the_results": {"warnings": ["In r²SCAN the Fermi level of the clean and doped cells lies at or past a band edge of Si₀.₅Ge₀.₅. Carriers then limit the shift, which depends on the method's gap and the slab's thickness.", "In HSE06 the Fermi level of the clean and doped cells lies at or past a band edge of Si₀.₅Ge₀.₅. Carriers then limit the shift, which depends on the method's gap and the slab's thickness.", "In r²SCAN the segregation energy from Si₀.₅Ge₀.₅ changes by +0.25 eV at the lower density, so the main value isn't a lone dopant's.", "Inside PtSi, r²SCAN puts F 1.01 eV lower in place of Pt, so the main value from there isn't counted from its lowest site.", "In r²SCAN the segregation energy from PtSi changes by −0.18 eV at the lower density, so the main value isn't a lone dopant's."]}, "run_times": ["r²SCAN relaxation in our DFT code, 42 runs (212 to 213 atoms): 400 to 1,336 s each on 16 vCPUs (AMD EPYC).", "search of the dopant's sites with the learned potential PET-MAD (212 atoms): 1,070 s on 16 vCPUs (AMD EPYC).", "r²SCAN single point in our DFT code, 12 runs (2 to 213 atoms): 5 to 561 s each on 16 vCPUs (AMD EPYC).", "r²SCAN relaxation in our DFT code, 4 runs (213 to 425 atoms): 527 to 1,023 s each on 32 vCPUs (AMD EPYC).", "r²SCAN single point in our DFT code, 12 runs (212 to 213 atoms): 405 to 712 s each on 32 vCPUs (AMD EPYC).", "HSE06 single point in our DFT code, 4 runs (212 to 213 atoms): 297 to 753 s each on 60 vCPUs (AMD EPYC, Intel Xeon).", "HSE06 single point in our DFT code, 4 runs (212 to 213 atoms): 116 to 179 s each on 32 vCPUs (AMD EPYC).", "run in our DFT code that needed a larger machine, 2 runs (425 atoms): 998 to 1,394 s each on 32 vCPUs (AMD EPYC).", "r²SCAN relaxation in our DFT code, 2 runs (425 atoms): 896 to 1,701 s each on 60 vCPUs (AMD EPYC, Intel Xeon).", "r²SCAN single point in our DFT code, 4 runs (424 to 425 atoms): 284 to 1,011 s each on 60 vCPUs (AMD EPYC, Intel Xeon).", "r²SCAN band edges of a bulk crystal in our DFT code, 2 runs (4 atoms): 8 to 9 s each on 16 vCPUs (AMD EPYC).", "HSE06 band edges of a bulk crystal in our DFT code (4 atoms): 20 s on 16 vCPUs (AMD EPYC)."]}